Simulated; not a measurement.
{"formula": "La2Ce3AcN6", "space_group": "C2/m", "property": "electric field gradients and quadrupole couplings", "method": {"name": "r²SCAN", "program": "dft", "known_error": "In our tests on 74 crystals, none a known magnet or with a U, 83 quadrupole couplings lay typically 10% from the measured ones, but small ones can be far off, and in four salts with nearly degenerate d orbitals Fe's Mössbauer splittings were mostly 1.6 to 3 times too large."}, "notes": ["The gradients are for atoms at rest. Vzz is the tensor's principal value of largest size. A coupling is the size of eQVzz/h, for the isotope's tabulated quadrupole moment Q (Stone, IAEA, INDC(NDS)-0833, 2021). A site's number counts its element's sites in the structure's order.", "Spin–orbit coupling is left out, which can move the gradients at and beside Ce. In our tests it moved some heavy elements' by next to nothing, and Bi's in Bi₂Se₃ by over half.", "We haven't compared a gradient at Ac with measurement, so the known error doesn't cover it.", "The gradients are those of the magnetic state, whose order, uneven filling of the orbitals or slight distortion can give a site a gradient or an asymmetry that the structure's symmetry forbids. Where it makes a site's atoms differ, the largest is given. An NQR line leaves out the hyperfine field of that order, which would split it.", "The remaining notes are on the crystal's structure and ground state.", "r²SCAN leaves the 4f electron of trivalent Ce at the Fermi level, which can make an insulator a metal. A partly filled 4f shell has several states in r²SCAN, and a calculation can end in one that is up to 0.1 eV per atom above the lowest.", "r²SCAN can give a metal moments that are too large, or that the real one lacks, and can choose the wrong order."], "caution": "Some of these results are doubtful; see the notes after them.", "structure": {"cell": {"a": 16.097, "b": 3.674, "c": 7.389, "beta": 103.64}, "sites": [["La", "4i", 0.3321, 0, 0.164], ["Ce", "2a", 0, 0, 0], ["Ce", "4i", 0.3314, 0, 0.6677], ["Ac", "2c", 0, 0, 0.5], ["N", "4i", 0.1639, 0, 0.0924], ["N", "4i", 0.1742, 0, 0.5754], ["N", "4i", 0.4961, 0, 0.7703]], "relaxed_in": "r²SCAN", "starting_structure": "a calculated one from the Alexandria database"}, "values": {"sites": {"La": {"Vzz_1e21_V_per_m2": -7.72, "asymmetry": 0.24, "isotope": "139La", "quadrupole_coupling_size_MHz": 38.5, "highest_NQR_line_MHz": 8.19}, "Ce1": {"Vzz_1e21_V_per_m2": null}, "Ce2": {"Vzz_1e21_V_per_m2": null}, "Ac": {"Vzz_1e21_V_per_m2": -22.4, "asymmetry": 0.54}, "N1": {"Vzz_1e21_V_per_m2": -0.12, "asymmetry": 0.87, "Vzz_axis": "along b", "isotope": "14N", "quadrupole_coupling_size_MHz": 0.061, "highest_NQR_line_MHz": 0.058}, "N2": {"Vzz_1e21_V_per_m2": -0.66, "asymmetry": 0.04, "Vzz_axis": "along its bonds to Ac and Ce", "isotope": "14N", "quadrupole_coupling_size_MHz": 0.324, "highest_NQR_line_MHz": 0.247}, "N3": {"Vzz_1e21_V_per_m2": 0.63, "asymmetry": 0.05, "Vzz_axis": "along its bonds to Ce and La", "isotope": "14N", "quadrupole_coupling_size_MHz": 0.312, "highest_NQR_line_MHz": 0.238}}}, "ground_state": {"method": "r²SCAN", "program": "dft", "energy_above_hull_meV_per_atom": 12, "magnetic_order": "antiferromagnetic", "kind_of_order_is_decided_in_this_method": false}, "notes_on_the_results": {"notes": ["In 10²¹ V/m², Vzz comes out as −7.79 (asymmetry 0.99) at Ce1 and +6.05 (asymmetry 0.56) at Ce2. That isn't given as a value, since the f shell may be partly filled, and this calculation can't be relied on for which of its orbitals are filled.", "By Löwdin's projections, N1's p orbital along the axis of Vzz holds 1.37 electrons, and the two across it 1.37 each on average; N2's p orbital along the axis of Vzz holds 1.38 electrons, and the two across it 1.36 each on average; N3's p orbital along the axis of Vzz holds 1.35 electrons, and the two across it 1.36 each on average. These counts move charge from anions to cations, so they compare only between sites with like neighbours, and to about 0.03 electron. In our tests an imbalance of under 0.2 electron followed the gradient poorly.", "At La and Ac, a coarser mesh of k-points may change the gradient by up to a quarter, or by 0.04 × 10²¹ V/m² where it is small.", "Where the asymmetry is near 1, Vzz's sign and axis say little.", "The remaining notes are on the crystal's structure and ground state.", "The magnetic order is undecided, since the lowest states are too close to rank with confidence."]}, "run_times": {"this_property": ["r²SCAN single point with electric field gradients, 2 runs (24 atoms, spin-polarised): 2.8 min (225 k-points) and 7.2 min (540 k-points) on 16 vCPUs (Intel Xeon).", "r²SCAN single point (24 atoms, 225 k-points, spin-polarised): 2.4 min on 16 vCPUs (Intel Xeon).", "Together these used 3.3 vCPU-hours."]}}